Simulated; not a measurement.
{"formula": "BaLaAuSe2S", "space_group": "Cmcm", "property": "refractive index and optical absorption", "method": {"name": "r²SCAN+rVV10 by independent particles, moved to HSE06's gap, without excitons, local fields, phonons or spin–orbit coupling", "program": "dft", "known_error": "In our tests on 54 crystals with direct gaps over 1.2 eV, it missed the refractive index measured below the gap by 3% on average, while Abbe numbers were about a quarter too high, and absorption near the edge was often only half the measured."}, "notes": ["If p, d or f levels of Au form a band edge, spin–orbit coupling mixes them, which can shrink the spread between polarisations. r²SCAN+rVV10 misplaces the f levels of La, so the transitions from or to them are unreliable.", "The onsets share the error of HSE06's gap. In our tests on 150 semiconductors to which it gave 1 to 4 eV, HSE06 missed the measured gap by 0.3 eV on average, and was up to about 1 eV too narrow in ionic ones.", "The remaining notes are on the crystal's structure and ground state.", "The gap in r²SCAN+rVV10 is typically 20 to 30% too narrow, by our tests."], "caution": "Some of these results are doubtful; see the notes after them.", "structure": {"cell": {"a": 4.298, "b": 13.997, "c": 10.786}, "sites": [["Ba", "4c", 0, 0.2602, 0.25], ["La", "4a", 0, 0, 0], ["Au", "4c", 0, 0.53, 0.25], ["Se", "8f", 0, 0.3543, 0.5596], ["S", "4c", 0, 0.9251, 0.25]], "relaxed_in": "r²SCAN+rVV10", "starting_structure": "a calculated one from the Open Quantum Materials Database"}, "values": {"refractive_index_at_long_wavelengths": 2.64, "electronic_permittivity": 6.99, "refractive_index_at_589_nm": 2.9, "refractive_index_at_589_nm_by_polarisation": {"along a": 2.95, "along b": 2.87, "along c": 2.88}, "birefringence_at_long_wavelengths": 0.052, "birefringence_at_589_nm": 0.078, "abbe_number": null, "onset_of_direct_absorption_at_1_per_μm_eV": 2.45, "onset_above_band_gap_eV": 0.34, "onset_of_direct_absorption_at_10_per_μm_eV": 3.01, "direct_absorption_at_589_nm_per_μm": 0, "efficiency_of_an_ideal_solar_cell_0.5_μm_thick_by_direct_absorption_percent": 12.2}, "ground_state": {"method": "r²SCAN+rVV10", "program": "dft", "energy_above_hull_meV_per_atom": 16, "magnetic_order": "none"}, "notes_on_the_results": {"notes": ["Every transition is moved up by 0.52 eV, which makes the least direct gap 2.30 eV, as in HSE06. The band gap in HSE06 is 2.11 eV, and without phonons nothing is absorbed between the two.", "The transition across r²SCAN+rVV10's least direct gap, at Γ, is allowed: its Kane energy 2|p|²/m is 1.66 eV, as a mean over polarisations (5.0 along a, 0.00 along b and 0.00 along c).", "Some polarisation reaches 1 per μm at 2.33 eV, and at 2.50 eV all of them do, a spread of 0.18 eV. By axis, it is first reached at 2.33 eV along a, 2.49 eV along b and 2.50 eV along c.", "Up to 9 eV, the mean ε₂, smoothed, has peaks of 9.5 at 4.0 eV and 9.2 at 4.7 eV.", "The mean index rises by 0.2928 from 656 to 486 nm, for an Abbe number of 6.5, which doesn't count, since the crystal absorbs at or near those wavelengths.", "Sunlight (AM1.5G) offers 12.3 mA/cm² above the band gap of 2.11 eV, of which a film 500 nm thick on a mirror, with no reflection at its front, absorbs 7.4 by direct transitions. With only the radiative loss of a perfect absorber with that gap, a film's efficiency would be 12.2%.", "Spin–orbit coupling, which is left out, narrows the least direct gap by 0.06 eV, and may move the onsets by as much."]}, "run_times": {"this_property": ["HSE06 single point with band energies (12 atoms, 48 k-points, bands at 1 k-point): 37 s on 16 vCPUs (AMD EPYC).", "r²SCAN+rVV10 single point with independent-particle optics, 2 runs (12 atoms, 81 k-points): 50 s (1 k-point for the optics, 56 empty bands) and 11 min (93 empty bands) on 4 vCPUs (AMD EPYC).", "Together these used 58 vCPU-minutes."]}}